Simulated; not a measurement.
{"formula": "CaMnTi2O6", "space_group": "P4_2mc", "property": "lattice thermal conductivity", "of": {"temperature_K": 300}, "method": {"name": "the phonons' Boltzmann equation with three-phonon, four-phonon and isotope scattering but none by spins, and wave-like tunnelling between branches, on forces from r²SCAN+U", "program": "The DFT code, phono3py 4.13 and FourPhonon 1.3, with our own scripts for the force constants", "known_error": "In our test of r²SCAN near 300 K on 44 crystals that are bonded in three dimensions, it lay typically 13% above single crystals' measured values and 50% above polycrystals', and one in ten was off by a factor of 2. None of those was a metal or a magnet, or held hydrogen."}, "notes": ["The conductivity is a mean over directions, for the perfect lattice as it is at 0 K, whether or not that survives to this temperature.", "The force constants were fitted to the forces in 36 randomly displaced supercells, with Born charges found by perturbation theory with PBEsol+U, on the crystal as relaxed in that, with a U of 3.9 eV on Mn.", "The forces are those of the antiferromagnetic state that was calculated, at 0 K. Heat that the spins carry is left out, and so is their scattering of phonons. That scattering would lower the lattice's part, above all where the spins are disordered. In our test at 300 K, MnF₂, MnO and MnTe, and NiO and Fe₂O₃ with a U, came out at 0.7 to 1.4 times their measured conductivities, but Cr₂O₃ at 3.4 times.", "The strongest bonds set the cubic forces' share, which says little of a loosely held atom.", "The carriers' medians are weighted by the heat that each mode carries, and that of the free path needn't be the product of the other two. These medians follow whichever modes still carry the heat, so more scattering can raise them.", "Branches are counted from the lowest at each wavevector.", "The phonons' mesh has 125 wavevectors, and a listed mode's share of the heat is that of all its equivalent wavevectors together. The modes nearest Γ also stand for the longer waves that the mesh misses, so their shares, and those of the lowest frequencies, depend on the mesh.", "Tunnelling between branches is in the conductivity, and is left out of the shares of the heat and of the medians.", "An element's sites are numbered in the order in which the structure lists them.", "The heat capacity and the diffusivity too are the vibrations' alone.", "Wavevectors q are in the reciprocal axes of the conventional cell.", "The remaining notes are on the crystal's structure and ground state.", "The measured crystal that matches it was made under high pressure, and may be only metastable at normal pressure.", "In our tests on oxides of divalent Mn or Ni, the gap in r²SCAN with a U was mostly too narrow, by up to 1.8 eV.", "r²SCAN+U can choose the wrong magnetic order, or give one to a crystal that really has none."], "values": {"conductivity_W_per_m_K": 3.7, "conductivity_by_axis_W_per_m_K": {"a": 3.9, "b": 3.9, "c": 3.3}, "isotopically_pure_conductivity_W_per_m_K": 3.7, "conductivity_in_100_nm_grains_W_per_m_K": 3.1, "conductivity_by_axis_within_one_100_nm_grain_W_per_m_K": {"a": 3.3, "b": 3.3, "c": 2.6}, "frequency_below_which_heat_is_carried_in_100_nm_grains_cm-1": {"50%": 82, "90%": 305}, "percent_of_heat_by_the_lowest_three_branches_in_100_nm_grains": 60, "lattice_thermal_diffusivity_mm2_per_s": 1.2, "isochoric_heat_capacity_MJ_per_m3_K": 2.98, "heat_carriers": {"median_free_path_nm": 19, "median_speed_km_per_s": 4.1, "median_lifetime_ps": 5.2, "percent_of_heat_capacity_that_carries_half_the_heat": 0.32}, "frequency_below_which_heat_is_carried_cm-1": {"50%": 76, "90%": 273}, "percent_of_heat_by_frequency_cm-1": {"0 to 50": 25, "50 to 100": 44, "100 to 150": 6, "150 to 200": 6, "200 to 250": 6, "250 to 300": 4, "300 to 350": 3, "350 to 400": 1, "over 400": 4}, "percent_of_heat_by_branch": {"1": 27, "2": 27, "3": 15, "4": 0, "5": 0, "6": 0, "7 to 120": 29}, "modes_that_carry_the_most_heat": [{"branch": 1, "at": "q = (1/5, 0, 0)", "equivalent_wavevectors": 4, "frequency_cm-1": 41, "speed_km_per_s": 4.4, "lifetime_ps": 20, "percent_of_heat": 8.9}, {"branch": 3, "at": "q = (1/5, 0, 0)", "equivalent_wavevectors": 4, "frequency_cm-1": 78, "speed_km_per_s": 8.2, "lifetime_ps": 5.2, "percent_of_heat": 8.0}, {"branch": 2, "at": "q = (1/5, 0, 0)", "equivalent_wavevectors": 4, "frequency_cm-1": 42, "speed_km_per_s": 4.5, "lifetime_ps": 16, "percent_of_heat": 7.5}, {"branch": 2, "at": "q = (1/5, 0, 1/5)", "equivalent_wavevectors": 8, "frequency_cm-1": 57, "speed_km_per_s": 4.2, "lifetime_ps": 10, "percent_of_heat": 7.1}, {"branch": 3, "at": "q = (0, 0, 1/5)", "equivalent_wavevectors": 2, "frequency_cm-1": 73, "speed_km_per_s": 7.6, "lifetime_ps": 7.4, "percent_of_heat": 4.8}, {"branch": 1, "at": "q = (0, 0, 1/5)", "equivalent_wavevectors": 2, "frequency_cm-1": 40, "speed_km_per_s": 4.2, "lifetime_ps": 21, "percent_of_heat": 4.3}, {"branch": 2, "at": "q = (0, 0, 1/5)", "equivalent_wavevectors": 2, "frequency_cm-1": 40, "speed_km_per_s": 4.2, "lifetime_ps": 21, "percent_of_heat": 4.3}, {"branch": 1, "at": "q = (1/5, 1/5, 0)", "equivalent_wavevectors": 4, "frequency_cm-1": 57, "speed_km_per_s": 4.2, "lifetime_ps": 11, "percent_of_heat": 3.6}], "heat_capacity_weighted_anharmonic_linewidth_percent_of_frequency": 3.3, "cubic_forces_at_classical_thermal_displacements_percent_of_harmonic": 14, "four_phonon_percent_of_heat_carrying_phonons_scattering": 8, "tunnelling_percent_of_conductivity": 34}, "structure": {"cell": {"a": 7.526, "c": 7.628}, "sites": [["Ca", "2a", 0, 0, 0], ["Ca", "2b", 0.5, 0.5, 0.0525], ["Mn", "2c", 0, 0.5, 0.0225], ["Mn", "2c", 0, 0.5, 0.5809], ["Ti", "8f", 0.245, 0.2574, 0.285], ["O", "4d", 0.1943, 0, 0.7371], ["O", "4d", 0.2977, 0, 0.3314], ["O", "4e", 0.2093, 0.5, 0.2023], ["O", "4e", 0.3052, 0.5, 0.8063], ["O", "8f", 0.1975, 0.3026, 0.5208]], "relaxed_in": "r²SCAN+U (U = 1.7 eV on Mn and 1.4 eV on Ti)", "starting_structure": "a measured one from the Crystallography Open Database"}, "ground_state": {"method": "r²SCAN+U", "program": "dft", "energy_above_hull_meV_per_atom": 14, "magnetic_order": "antiferromagnetic"}, "notes_on_the_results": {"notes": ["The conductivity would be 6% higher without four-phonon scattering, and unchanged in the relaxation-time approximation.", "Our own correction for the longest sound waves, which phono3py's mesh samples poorly, gives 15% of the conductivity.", "The grains' walls are taken to scatter every phonon. The conductivity in grains includes 1.3 W/(m K) of tunnelling, which was calculated again with the walls' scattering added to the modes' widths. The values by axis within one grain include tunnelling.", "Tunnelling isn't calculated again for the mean values without four-phonon scattering and with one isotope of each element, but is held at 1.2 W/(m K).", "By the fitted force constants, the lowest optical mode at Γ is 90 cm⁻¹, moving the atoms mostly perpendicular to c, with 45% of its kinetic energy on Ca (28% on Ca1 and 17% on Ca2), 23% on Mn (21% on Mn1), 19% on O and 13% on Ti; and the lowest mode of the waves that double the cell, at Z, is 81 cm⁻¹, moving the atoms mostly perpendicular to c, with 35% of its kinetic energy on Mn (30% on Mn1), 29% on Ti, 19% on O and 17% on Ca (10% on Ca2). A mode can be low because its atoms are heavy, so these shares needn't show which atom is held most loosely.", "A separate calculation of its harmonic spectrum, by frozen waves, found no imaginary mode at its own wavevectors."]}, "run_times": {"this_property": ["Drawing of randomly displaced supercells: 3 s on 4 vCPUs (AMD EPYC).", "r²SCAN+U single point, 40 runs (spin-polarised): from 36 s (160 atoms, 4 k-points) to 5.6 min (200 atoms, 12 k-points) on 16 vCPUs (AMD EPYC), summing to 61 min.", "PBEsol+U single point (40 atoms, 3×3×3 k-mesh, spin-polarised): 53 s on 4 vCPUs (AMD EPYC).", "PBEsol+U single point (40 atoms, 5×5×5 k-mesh, spin-polarised): 29 s on 16 vCPUs (AMD EPYC).", "PBEsol+U relaxation (40 atoms, 3×3×3 k-mesh, spin-polarised, 6 steps): 28 s on 16 vCPUs (AMD EPYC).", "PBEsol+U single point with band energies, 2 runs (40 atoms, 5×5×5 k-mesh, spin-polarised): 44 s (bands at 8 k-points) and 61 s (bands at 36 k-points) on 16 vCPUs (AMD EPYC).", "PBEsol+U DFPT permittivity and Born charges with their ground state (40 atoms, 36 k-points, further k-points of its own for the field's response, spin-polarised): 2.6 min on 16 vCPUs (AMD EPYC).", "phono3py and FourPhonon, phonon Boltzmann transport with three-phonon scattering and randomly sampled four-phonon processes, after a fit of force constants to given forces (40 atoms, 125 three-phonon q-points): 9.1 min on 16 vCPUs (AMD EPYC).", "Together these used 20 vCPU-hours."]}}